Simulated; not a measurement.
{"formula": "TbCu4Al8", "space_group": "I4/mmm", "property": "electric field gradients and quadrupole couplings", "method": {"name": "r²SCAN", "program": "our DFT code", "known_error": "In our tests on 74 crystals, 83 quadrupole couplings of various elements lay typically 10% from the measured ones, and within 25% four times in five, though small ones can be far off."}, "notes": ["The gradients are for atoms at rest. Vzz is the tensor's principal value of largest size. A coupling is the size of eQVzz/h, for the isotope's tabulated quadrupole moment Q (Stone, IAEA, INDC(NDS)-0833, 2021). A site's number counts its element's sites in the structure's order.", "In our tests on five metals of lanthanides with 4f in the core, each relaxed in both codes, our DFT code's and VASP's gradients at atoms other than the lanthanide and Pt differed by up to a quarter, and small ones and their asymmetries by more.", "Any hyperfine field from the 4f moments of Tb is left out.", "The remaining notes are on the crystal's structure and ground state.", "Tb is calculated as trivalent, with its 4f electrons held in the core, so their moment and levels are left out. Its PAW file is pslibrary's, regenerated with an added f projector that was set by agreement with VASP."], "caution": "Some of these results are doubtful; see the notes after them.", "structure": {"cell": {"a": 8.741, "c": 5.095}, "sites": [["Tb", "2a", 0, 0, 0], ["Cu", "8f", 0.25, 0.25, 0.25], ["Al", "8i", 0.3483, 0, 0], ["Al", "8j", 0.2806, 0.5, 0]], "relaxed_in": "r²SCAN", "starting_structure": "a calculated one from the Materials Project"}, "values": {"sites": {"Tb": {"Vzz_1e21_V_per_m2": null}, "Cu": {"Vzz_1e21_V_per_m2": -2.15, "asymmetry": 0.62, "Vzz_axis": "at 20° to its shortest bond (to Cu)", "isotope": "63Cu", "quadrupole_coupling_size_MHz": 11.4, "highest_NQR_line_MHz": 6.08}, "Al1": {"Vzz_1e21_V_per_m2": 1.54, "asymmetry": 0.47, "isotope": "27Al", "quadrupole_coupling_size_MHz": 5.46, "highest_NQR_line_MHz": 1.58}, "Al2": {"Vzz_1e21_V_per_m2": 1.5, "asymmetry": 0.02, "isotope": "27Al", "quadrupole_coupling_size_MHz": 5.33, "highest_NQR_line_MHz": 1.6}}}, "ground_state": {"method": "r²SCAN", "program": "our DFT code", "energy_above_hull_meV_per_atom": 0, "magnetic_order_without_4f_moments": "none"}, "notes_on_the_results": {"notes": ["In 10²¹ V/m², Vzz comes out as +0.26 (asymmetry 0.00) at Tb. That isn't given as a value, since the 4f electrons are frozen as a round shell, which leaves out their own gradient.", "By Löwdin's projections, Cu's d orbitals hold 9.70 electrons, and dxy + dx²−y² − (dxz + dyz)/2 − dz² is −0.04, with z along the axis of Vzz. These counts move charge from anions to cations, so they compare only between sites with like neighbours, and to about 0.03 electron. A positive imbalance makes Vzz more positive, but uneven p orbitals, which aren't counted, often outweigh it.", "At Al1 and Al2, a coarser mesh of k-points may change the gradient by up to a quarter, or by 0.04 × 10²¹ V/m² where it is small."]}, "run_times": {"this_property": ["Our DFT code, r²SCAN single point with electric field gradients (13 atoms, 1,215 k-points): 17 s on 16 vCPUs (AMD EPYC).", "Our DFT code, r²SCAN single point with electric field gradients (13 atoms, 500 k-points): 20 s on 4 vCPUs (AMD EPYC).", "Our DFT code, r²SCAN single point (13 atoms, 500 k-points): 19 s on 4 vCPUs (AMD EPYC).", "Together these used 7.1 vCPU-minutes."]}}